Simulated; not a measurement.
{"formula": "Ba2PtSe", "space_group": "R-3m", "property": "phonon spectrum", "method": {"name": "harmonic phonons by finite displacements in r²SCAN+rVV10", "program": "The DFT code for the forces and phonopy 4.13 for the interpolation, with our own scripts for the force constants and sums", "known_error": "In our tests of r²SCAN on insulators without moments, the highest optical frequency at Γ, without any longitudinal shift, was typically 1.3% from the measured one (91 crystals) and the entropy at 298 K 1.2% (62), with nine in ten within about 6 and 4%, but one soft polar mode was 30% too low."}, "notes": ["The force constants are from frozen waves at 8 distinct wavevectors, on a superlattice that is at least 18 Å across.", "The LO–TO splitting is from Born charges and ε∞ found by perturbation theory with r²SCAN.", "The optical frequencies at Γ are without the shift of the longitudinal modes.", "The sums over the modes are given whether or not the crystal survives to each temperature, and leave out anharmonicity and thermal expansion.", "An instability between the calculated wavevectors could be missed, as could a weak one to a uniform strain.", "The Debye temperature is that of a Debye spectrum with the same mean frequency, and can lie far from the usual one, which rests on the sound waves.", "The dispersion's lines are in the reciprocal axes of the conventional cell, and run from Γ up to the wave that doubles the primitive cell. A point with * is interpolated, which is least sure for the lowest branches, and can make a real mode imaginary. At ζ = 0 the longitudinal modes have their shift for that direction.", "Wavevectors q are in the reciprocal axes of the conventional cell.", "The values leave out spin–orbit coupling.", "The remaining notes are on the crystal's structure and ground state.", "The gap in r²SCAN+rVV10 is typically 20 to 30% too narrow, by our tests.", "With spin–orbit coupling a gap in r²SCAN+rVV10 is usually too narrow, so it needn't be nearer the real one than the gap without."], "values": {"has_imaginary_modes": false, "highest_frequency_cm-1": 169, "optical_frequencies_at_gamma_cm-1": [63, 63, 76, 76, 76, 114, 114, 125, 126], "highest_longitudinal_frequency_at_gamma_cm-1": 166, "frequencies_at_zone_boundary_cm-1": {"q = (0, 1/2, 1)": [38, 39, 57, 67, 71, 74, 74, 87, 117, 120, 125, 128], "q = (0, 0, 3/2)": [39, 39, 47, 47, 54, 71, 76, 76, 117, 117, 120, 169], "q = (1/2, 0, 1/2)": [45, 56, 58, 58, 73, 78, 84, 91, 100, 117, 125, 135]}, "dispersion_cm-1": {"(ζ, 0, 0)": {"ζ = 0": [0, 0, 0, 63, 70, 76, 76, 76, 114, 125, 126, 153], "ζ = 3/8*": [44, 53, 56, 57, 71, 77, 78, 88, 106, 117, 123, 140], "ζ = 3/4": [30, 30, 47, 64, 71, 74, 75, 102, 109, 116, 127, 131], "ζ = 9/8*": [27, 39, 49, 49, 61, 72, 76, 85, 111, 116, 127, 158], "ζ = 3/2": [38, 39, 57, 67, 71, 74, 74, 87, 117, 120, 125, 128]}, "(ζ, ζ, 0)": {"ζ = 0": [0, 0, 0, 63, 70, 76, 76, 76, 114, 125, 126, 153], "ζ = 1/6*": [34, 49, 53, 61, 71, 73, 77, 91, 106, 117, 124, 143], "ζ = 1/4": [46, 52, 54, 69, 72, 74, 81, 90, 109, 119, 122, 130], "ζ = 1/3*": [53, 54, 54, 67, 74, 78, 80, 98, 98, 120, 124, 126], "ζ = 1/2": [38, 39, 57, 67, 71, 74, 74, 87, 117, 120, 125, 128]}, "(0, 0, ζ)": {"ζ = 0": [0, 0, 0, 63, 63, 76, 76, 86, 114, 114, 126, 166], "ζ = 3/8*": [12, 12, 17, 62, 62, 76, 76, 85, 115, 115, 126, 167], "ζ = 3/4*": [23, 23, 33, 58, 58, 76, 76, 81, 116, 116, 123, 168], "ζ = 9/8*": [33, 33, 47, 52, 52, 75, 76, 76, 116, 116, 121, 169], "ζ = 3/2": [39, 39, 47, 47, 54, 71, 76, 76, 117, 117, 120, 169]}}, "density_of_states": {"bin_width_cm-1": 10, "percent_of_modes": [0, 0, 1, 5, 9, 11, 9, 19, 7, 4, 6, 8, 13, 3, 2, 1, 0]}, "mean_frequency_cm-1": 83, "mean_frequency_by_element_cm-1": {"Ba": 83, "Pt": 56, "Se": 111}, "debye_temperature_of_the_mean_frequency_K": 160, "widest_gap_cm-1": 0, "zero_point_energy_meV_per_atom": 15.5, "vibrational_free_energy_meV_per_atom": {"50 K": 14, "100 K": 4, "200 K": -30, "298 K": -76, "600 K": -262, "1000 K": -569}, "vibrational_entropy_J_per_K_mol_atoms": {"50 K": 10.7, "100 K": 24.1, "200 K": 40.2, "298 K": 49.9, "600 K": 67.2, "1000 K": 79.9}, "isochoric_heat_capacity_J_per_K_mol_atoms": {"50 K": 15.8, "100 K": 21.9, "200 K": 24.1, "298 K": 24.6, "600 K": 24.8, "1000 K": 24.9}, "isochoric_specific_heat_at_298_K_J_per_g_K": 0.179, "mean_on_site_force_constant_N_per_m": {"Ba": 61, "Pt": 40, "Se": 61}, "rms_displacement_along_one_axis_at_298_K_Å": {"Ba": 0.111, "Pt": 0.125, "Se": 0.111}, "rms_displacement_along_one_axis_at_0_K_Å": {"Ba": 0.041, "Pt": 0.041, "Se": 0.047}, "rms_displacement_by_axis_at_298_K_Å": {"Ba": {"c": 0.11, "perpendicular to c": 0.111}, "Pt": {"c": 0.12, "perpendicular to c": 0.127}, "Se": {"c": 0.112, "perpendicular to c": 0.111}}}, "structure": {"cell": {"a": 4.576, "c": 22.528}, "sites": [["Ba", "6c", 0, 0, 0.2526], ["Pt", "3a", 0, 0, 0], ["Se", "3b", 0, 0, 0.5]], "relaxed_in": "r²SCAN+rVV10", "starting_structure": "a calculated one from the Alexandria database"}, "ground_state": {"method": "r²SCAN+rVV10", "program": "dft", "energy_above_hull_meV_per_atom": 98, "magnetic_order": "none"}, "notes_on_the_results": {"notes": ["The zone's boundary is listed only where a wave doubles the cell. The softest mode there has 57% of its kinetic energy on Pt and 34% on Ba, and moves the atoms mostly perpendicular to c. Pt moves furthest.", "The spectrum has no gap wider than 6 cm⁻¹."]}, "run_times": {"this_property": ["r²SCAN+rVV10 single point, 7 runs (4 atoms, 256 k-points): 12 to 35 s each on 4 vCPUs (Intel Xeon), summing to 3.7 min.", "r²SCAN+rVV10 single point, 27 runs: from 6 s (8 atoms, 128 k-points) to 48 s (16 atoms, 64 k-points) on 16 vCPUs, summing to 11 min.", "r²SCAN DFPT permittivity and Born charges with their ground state (4 atoms, 108 k-points, 256-point k-mesh for the density and further k-points of its own for the field's response): 1.7 min on 4 vCPUs (Intel Xeon).", "phonopy, phonon spectrum and thermal properties from given force constants (4 atoms): 2 s on 4 vCPUs (Intel Xeon).", "phonopy, phonon density of states from given force constants (4 atoms): 1 s on 4 vCPUs (Intel Xeon).", "phonopy, phonon dispersion from given force constants (4 atoms): 1 s on 4 vCPUs (Intel Xeon).", "Together these used 3.4 vCPU-hours."]}}